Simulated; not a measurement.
{"formula": "Na2UI6", "space_group": "R-3", "property": "orbital make-up of the electronic states", "method": {"name": "r²SCAN+rVV10, with Löwdin's projections of the states", "program": "our DFT code", "known_error": "In our tests on 61 crystals, our DFT code and VASP agreed within 0.05 eV on a centre and 1 point on a share nine times in ten, but another choice of orbitals often changes a share by 10 to 60% of itself, and typically moves a centre by 0.1 eV, or by 0.3 for an early metal's d and 0.7 for a metal's p."}, "notes": ["Our DFT code projects the states on free atoms' orbitals, made orthogonal by Löwdin's method, and our own script averages over energy, so counts and shares are approximate.", "A shell's centre is the mean energy of the middle 80% of its filled states, over all its element's atoms, and its marks are the means around their 10% and 90% points. Its count includes its share of the bonds, so a formally empty shell has one too.", "Energies are from the valence-band top, and states are counted down to −12 eV, or −17 for U 6d and I 5p. A shell may have gaps between its marks, so its centre is a mean and needn't be a level. Weight in a distant band can pull a mark far out, and the centre too.", "In reality the 5f states of U are much changed by spin–orbit coupling and by correlation, which are left out, so their figures are only a rough guide.", "The shares of the highest filled and the lowest empty state are means over any states that are degenerate with them. Those within 0.3 eV can differ, since a flatter band nearby can outweigh that state.", "The rest of the states lies in shells that aren't named, such as most elements' outer s, or in no orbital, as between the atoms. Most metals' empty p shells aren't projected on, so their neighbours' counts and shares take in part of that weight.", "The d shell of U is wide enough to take in part of the neighbours' states, so its weight in the filled states can be too high.", "These states are calculated without spin–orbit coupling, which would split I 5p.", "The remaining notes are on the crystal's structure and ground state.", "A partly filled 5f shell has several states in r²SCAN, and a calculation can end in one that is up to 0.1 eV per atom above the lowest, with another gap and another ranking of the magnetic orders.", "The ground state's moments on uranium are the spins alone, without the orbital moments that spin–orbit coupling brings. The real moments on uranium, and their order, may be quite different, or they may vanish.", "r²SCAN puts the filled 5f levels of uranium too high and the empty ones too low, so the real gap may be much wider than r²SCAN's, as it was by 1.5 to 2 eV in our tests of three dioxides.", "With spin–orbit coupling a gap in r²SCAN+rVV10 is usually too narrow, so it needn't be nearer the real one than the gap without.", "r²SCAN+rVV10 can choose the wrong magnetic order, or give one to a crystal that really has none."], "caution": "The crystal's structure or ground state is in some doubt; see the notes after the results.", "values": {"filled_shells": {"U 6d": {"electrons_per_atom": 2.3, "centre_eV": null, "lower_mark_eV": null, "upper_mark_eV": -1.7}, "U 5f": {"electrons_per_atom": 2.9, "centre_eV": -0.56, "lower_mark_eV": -1.7, "upper_mark_eV": 0.0}, "I 5p": {"electrons_per_atom": 5.3, "centre_eV": -1.81, "lower_mark_eV": -2.9, "upper_mark_eV": -1.0}}, "shares_within_0.3_eV_of_the_valence_band_top_percent": {"U 5f": 82, "I 5p": 17, "the rest": 1}, "shares_within_0.3_eV_of_the_conduction_band_bottom_percent": {"U 5f": 81, "I 5p": 17, "the rest": 1}, "shares_of_the_highest_filled_state_percent": {"U 5f": 80, "I 5p": 19, "the rest": 1}, "shares_of_the_lowest_empty_state_percent": {"U 5f": 81, "I 5p": 17, "the rest": 1}}, "structure": {"cell": {"a": 7.714, "c": 20.765}, "sites": [["Na", "6c", 0, 0, 0.3311], ["U", "3a", 0, 0, 0], ["I", "18f", 0.005, 0.3201, 0.0853]], "relaxed_in": "r²SCAN+rVV10", "starting_structure": "a calculated one from the Materials Project"}, "ground_state": {"method": "r²SCAN+rVV10", "program": "our DFT code", "energy_above_hull_meV_per_atom": 0, "magnetic_order": "antiferromagnetic", "kind_of_order_is_decided_in_this_method": false}, "notes_on_the_results": {"notes": ["Part of U 6d lies far down, among the s bands, which pull its lower mark down to −12.0 eV, and can pull its centre too, which comes out at −3.51 eV, so neither is given as a value.", "The remaining notes are on the crystal's structure and ground state.", "The magnetic order is undecided, since the states that were compared may fill their orbitals differently.", "In its magnetic order, a distortion strains the crystal by up to 0.4% and shifts atoms by up to 0.01 Å, which is averaged out in the structure that is given.", "The ground state's band edges weren't searched for again with spin–orbit coupling, so its gap with that may be too wide."]}, "run_times": {"this_property": ["Our DFT code, r²SCAN+rVV10 single point with density of states (18 atoms, 75 k-points, 320-point k-mesh for the density of states, spin-polarised): 8.9 min on 16 vCPUs (Intel Xeon)."]}}